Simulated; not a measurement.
{"formula": "RbK3Zn2Pb2", "space_group": "Pm", "property": "band gap", "method": {"name": "HSE06, without phonons or spin–orbit coupling, but for the values that name the coupling", "program": "dft", "known_error": "In our tests on 27 semiconductors to which it gave under 1 eV, HSE06 missed the measured gap by 0.2 eV on average."}, "notes": ["The change that spin–orbit coupling makes to the gap is from HSE06 made self-consistent with it.", "In our tests on 16 gaps under 4 eV, HSE06 with the coupling was 0.2 eV narrower than measured on average, and it can be 1 eV narrower in an ionic crystal.", "Coordinates of k are in the reciprocal axes of the conventional cell."], "values": {"band_gap_eV": 0.47, "gap_type": "indirect", "valence_top_at": "zone-boundary point k = (0.5, 0, −0.5)", "conduction_bottom_at": "Γ", "least_direct_gap_eV": 0.79, "least_direct_gap_at": "Γ", "band_gap_with_spin_orbit_eV": 0.52, "least_direct_gap_with_spin_orbit_eV": 0.88}, "structure": {"cell": {"a": 6.801, "b": 6.506, "c": 7.073, "beta": 106.68}, "sites": [["Rb", "1a", 0, 0, 0], ["K", "1a", 0.343, 0, 0.6644], ["K", "1b", 0.0543, 0.5, 0.3488], ["K", "1b", 0.7081, 0.5, 0.6805], ["Zn", "2c", 0.531, 0.2501, 0.1727], ["Pb", "1a", 0.7719, 0, 0.4364], ["Pb", "1b", 0.2815, 0.5, 0.9158]], "relaxed_in": "r²SCAN", "starting_structure": "a calculated one from the Open Quantum Materials Database"}, "ground_state": {"method": "r²SCAN", "program": "dft", "energy_above_hull_meV_per_atom": 7, "band_gap_eV": 0.42, "band_gap_with_spin_orbit_eV": 0.47, "magnetic_order": "none"}, "notes_on_the_results": {"notes": ["The coupling changes the ground state's gap by at most a third, and on average narrows its direct gaps by under a third of the least one, so the bands are taken not to be inverted by it."]}, "run_times": {"this_property": ["HSE06 single point with band energies, 3 runs (8 atoms): from 16 s (36 k-points, bands at 8 k-points) to 37 s (48 k-points, bands at 7 k-points) on 16 vCPUs, summing to 75 s.", "HSE06+SOC single point with band energies (8 atoms, 36 k-points, bands at 3 k-points): 90 s on 16 vCPUs (AMD EPYC).", "Together these used 44 vCPU-minutes."]}}